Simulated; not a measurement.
{"formula": "BiTa7O19", "space_group": "P-6c2", "property": "point defect", "of": {"defect": "W on Ta's site", "site": ["Ta", "2c", "1/3", "2/3", 0]}, "method": {"name": "HSE06 supercell at one k-point, with the atoms held where r²SCAN left them after a search in PBEsol, and corrected for its size", "program": "VASP 6.6.1, with our DFT code for the band gap and the permittivities, and pydefect 0.10.1 for the correction"}, "notes": ["Where W has a partly filled d or f shell, its levels are less sure, since its structures and spins come from semilocal functionals, and a hybrid too can misplace such a shell.", "Each charge's spin was chosen at a k-point that splits degenerate levels, and in PBEsol unless another came close there, so a higher one may be the true one. Only the nearest neighbours are listed, so longer bonds may be left out.", "In such a compound of Bi and Ta, HSE06's gap may be too wide as well as too narrow, and the levels' depths err with it.", "Spin–orbit coupling is left out, though it is strong in the 5d shell of W, so any level or spin that involves that shell is less sure.", "The remaining notes are on the crystal's structure and ground state.", "With spin–orbit coupling a gap in r²SCAN is usually too narrow, so it needn't be nearer the real one than the gap without."], "caution": "The crystal's structure or ground state is in some doubt; see the notes after the results.", "structure": {"cell": {"a": 6.226, "c": 20.055}, "sites": [["Bi", "2a", 0, 0, 0], ["Ta", "2c", "1/3", "2/3", 0], ["Ta", "12l", 0.0266, 0.3341, 0.1564], ["O", "4g", 0, 0, 0.134], ["O", "4h", "1/3", "2/3", 0.1669], ["O", "6k", 0.0437, 0.2922, 0.25], ["O", "12l", 0.0991, 0.3832, 0.0571], ["O", "12l", 0.4209, 0.0875, 0.6537]], "relaxed_in": "r²SCAN", "starting_structure": "a measured one from the Crystallography Open Database"}, "values": {"host_band_gap_eV": 4.42, "stable_charges": [1, 0, -1, -2], "transition_levels": [{"charges": "+1/0", "above_valence_band_eV": 3.27, "below_conduction_band_eV": 1.15}, {"charges": "0/-1", "above_valence_band_eV": 3.7, "below_conduction_band_eV": 0.72}, {"charges": "-1/-2", "above_valence_band_eV": 4.11, "below_conduction_band_eV": 0.31}]}, "ground_state": {"method": "r²SCAN", "program": "our DFT code", "energy_above_hull_meV_per_atom": 0, "magnetic_order": "none"}, "notes_on_the_results": {"notes": ["Charges from +1 to −3 were calculated, in a supercell of 162 atoms whose images lie 10.8 Å apart. There, at one mean-value k-point, away from Γ, VASP relaxed 22 defect structures with PBEsol, and then, with r²SCAN, the best at each charge that the defect held. A relaxation stops, often at its first step in the second functional, once it is predicted to gain under 4 meV more in the first or 8 meV in the second, and that gain is counted. One that runs out of steps may have up to 50 meV left. The size correction (after Kumagai and Oba) uses a static permittivity of 40 to 75 by axis. Of two sites it is on the one that is lowest at a charge of +1, by 0.15 eV in PBEsol. Its other charges were started only there, and on another site its levels may differ.", "VASP then ran HSE06 on five of the defect's structures and on the perfect cell, with the atoms held. Those are the states that were stable in r²SCAN or might become so, with any other spin that lay lowest in PBEsol but that neither of the two could hold, and the hybrid hasn't tested any other charge. The valence-band top is the perfect cell's highest level, moved by r²SCAN's step from its k-point to the true top, and the gap of 4.4 eV is HSE06's by our DFT code. These values leave out spin–orbit coupling, which narrows the ground state's gap by 0.31 eV.", "As the Fermi level rises through the gap, the defect's charge goes from +1 to 0, then −1, then −2. (+1/0) lies 3.27 eV above the valence-band top and 1.15 eV below the conduction-band bottom. (0/−1) lies 3.70 eV above the valence-band top and 0.72 eV below the conduction-band bottom. (−1/−2) lies 4.11 eV above the valence-band top and 0.31 eV below the conduction-band bottom.", "Counting from the valence-band top, the study from r²SCAN's energies, in the same gap, has (+1/0) at 3.38 eV; (0/−1) at 3.71 eV; (−1/−2) at 3.99 eV.", "At a charge of +1, it has 6 O at 1.93 Å, where Ta had 6 O at 1.99 Å. At a charge of 0, with one unpaired electron and 85% of the atoms' spin on one W, it has 6 O at 1.98 Å, where Ta had 6 O at 1.99 Å. At a charge of −1, with two unpaired electrons and 83% of the atoms' spin on one W, it has 6 O at 1.97 to 2.05 Å, where Ta had 6 O at 1.99 Å. At a charge of −2, with three unpaired electrons and 76% of the atoms' spin on one W, it has 6 O at 2.06 Å, where Ta had 6 O at 1.99 Å.", "In HSE06 some of the charge is in a band at a charge of −3, so that state is left out.", "The remaining notes are on the crystal's structure and ground state.", "The ground state's band edges weren't searched for again with spin–orbit coupling, so its gap with that may be too wide.", "Without spin–orbit coupling, a wide gap in r²SCAN of an oxide of Bi is typically within about 10% of the measured edge of absorption."], "on_the_method": {"known_error": "Twenty donors' levels were 0.13 eV from measured ones on average, but the eight deeper than 0.1 eV were 0.3 off and the worst 1.2."}}, "run_times": {"this_property": ["Our DFT code, r²SCAN single point (54 atoms, 32 k-points): 49 s on 4 vCPUs (AMD EPYC).", "Our DFT code, HSE06 single point with band energies (54 atoms, 9 k-points, bands at 1 k-point): 3.2 min on 16 vCPUs (AMD EPYC).", "Our DFT code, r²SCAN single point with band energies (54 atoms, 50 k-points, bands at 4 k-points): 45 s on 4 vCPUs (Intel Xeon 6975P-C).", "Our DFT code, r²SCAN DFPT Γ-point phonons, permittivity and Born charges with their ground state (54 atoms, 32 k-points, further k-points of its own for the field's response): 8.1 min on 16 vCPUs (AMD EPYC).", "pydefect, finite-size charge corrections, 29 runs: 2 to 5 s each on 4 vCPUs, summing to 82 s.", "Its runs, timed or not, include those on the perfect crystal, and the semilocal search for the defect's structures."]}}